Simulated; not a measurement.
{"formula": "ScAg2In", "space_group": "Fm-3m", "property": "optical response and colour of a metal", "method": {"name": "r²SCAN", "program": "dft", "known_error": "In our tests on 21 metals, its reflectance near 633 nm missed the measured one by 4 percentage points in the median, but by 19 to 28 in copper, TiN and AuAl₂, and in an earlier test by 38 in VN."}, "notes": ["The spectrum is that of independent particles, without local fields or spin–orbit coupling. The free electrons' damping isn't calculated, but taken as 0.1 eV. The transitions between bands are smeared by 0.1 eV, and their lifetimes, which would smooth peaks and dips, are left out.", "A reflectance is a flat surface's at normal incidence, and the colour is that of its mirror reflection in daylight. They and ε are means over polarisations. The film is free-standing and has that mean ε, and the sunlight is AM1.5G. The sphere is far smaller than the wavelength, and a value for a range is a mean over photon energy. The dip is the lowest clear local minimum from 390 to 750 nm, and its place is only rough.", "r²SCAN puts the filled d bands of Ag too high, so any transitions from them begin too low, in a true metal by some tenths of an eV.", "The lowest plasmon is taken as the first energy at which ε₁ rises through zero with an ε₂ under 2, or under 5 if that zero is sharp. The strongest peak of energy loss can lie far higher. Over 8 eV ε₁ often grazes zero, so the plasmon can be many eV wide, and another zero could have counted. Its energy hasn't been tested against measurement."], "structure": {"cell": {"a": 6.739}, "sites": [["Sc", "4a", 0, 0, 0], ["Ag", "8c", 0.25, 0.25, 0.25], ["In", "4b", 0.5, 0.5, 0.5]], "relaxed_in": "r²SCAN", "starting_structure": "a measured one from the Crystallography Open Database"}, "values": {"unscreened_plasma_energy_of_free_electrons_eV": 4.65, "lowest_plasmon_eV": 11.46, "interband_onset_eV": null, "reflectance_percent": {"450 nm": 44, "550 nm": 41, "633 nm": 54, "650 nm": 54}, "permittivity_at_633_nm": {"ε1": -2.9, "ε2": 16}, "dip_in_reflectance": {"wavelength_nm": 520, "reflectance_percent": 38}, "interband_ε2": {"0.5 eV": 19, "0.75 eV": 12, "1 eV": 12, "1.25 eV": 26, "1.5 eV": 26, "2 eV": 15, "3 eV": 15, "5 eV": 7.1}, "plasmonic_quality_−ε1/ε2_at_633_nm": 0.18, "colour_CIELAB": {"L*": 72, "a*": 11, "b*": 0, "C*": 11}, "sunlight_absorbed_by_an_opaque_piece_percent": 47, "daylight_through_a_10_nm_film_percent": 36, "absorption_of_a_small_sphere_in_water_um2_per_um3": {"400 to 700 nm": 16, "700 to 1350 nm": 5.8}, "mean_interband_ε2_from_800_to_2500_nm": 18}, "ground_state": {"method": "r²SCAN", "program": "dft", "energy_above_hull_meV_per_atom": 0, "magnetic_order": "none"}, "notes_on_the_results": {"notes": ["The mean ε₁ first rises through zero at 0.96 eV, but with an ε₂ of 14 that is too damped to count as a plasmon. The lowest zero that is sharp, or has little loss, is the plasmon at 11.46 eV.", "Up to 8 eV, the mean ε₂ of the transitions between bands has local peaks of 28 at 1.4 eV, 18 at 3.3 eV and 4.6 at 6.8 eV. It is already over 1 at 0.3 eV, the lowest energy that is looked at, so no onset is given. A clear window, in which it stays under 1 just above the plasmon, is looked for only where the plasmon lies under 5 eV.", "Between 0.5 and 5 eV, a small sphere of it in water absorbs with its most prominent peak at 2.23 eV, where its cross-section for each volume is 19 μm² per μm³ and ε is 0.61 + 11i. By 5 eV that cross-section has risen further, to 70. The sphere's plasmon needs ε₁ near −3.5 and a small ε₂."]}, "run_times": {"this_property": ["r²SCAN single point with independent-particle optics (4 atoms, 9×9×9 k-mesh, 28 empty bands): 1.9 min on 4 vCPUs (Intel Xeon)."]}}